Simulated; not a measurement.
{"formula": "LaPrMgPb", "space_group": "F-43m", "property": "vacancy", "of": {"defect": "La vacancy", "charge": 0}, "method": {"name": "r²SCAN supercell, relaxed in a fixed cell", "program": "our DFT code", "known_error": "In 25 pure metals the vacancy's energy was 0.3 eV from the measured one on average and up to 1.1 eV off; no alloy or metallic compound was checked, and of magnetic compounds only two oxides, whose O vacancies were 0.3 and 0.9 eV too high."}, "notes": ["It is in a supercell of 48 atoms that repeats every 11.2 Å.", "Its cell was run without spin, so no moment was looked for.", "The 4f electrons of Pr are held in the core, so their moments are left out, and their number can't change beside a vacancy.", "In the compound the chemical potential of La is at most its element's, and wherever it is lower, the vacancy costs less by as much.", "The values leave out spin–orbit coupling.", "The remaining notes are on the crystal's structure and ground state.", "Pr is calculated as trivalent, with its 4f electrons held in the core, so their moment and levels are left out. Its PAW file is pslibrary's, regenerated with an added f projector that was set by agreement with VASP.", "The ground state's values with spin–orbit coupling are our DFT code's without it, plus the changes that VASP finds in r²SCAN, since our DFT code can't add it with our PAW files that hold 4f electrons in the core."], "caution": "Some of these results are doubtful; see the notes after them.", "values": {"formation_energy_with_its_atom_put_in_its_element_eV": 1.21, "the_same_with_no_atom_moved_eV": 1.56, "element_as": "double hcp La (space group P6_3/mmc)", "change_of_net_moment_without_4f_moments_muB": null}, "structure": {"cell": {"a": 7.9}, "sites": [["La", "4a", 0, 0, 0], ["Pr", "4b", 0.5, 0.5, 0.5], ["Mg", "4c", 0.25, 0.25, 0.25], ["Pb", "4d", 0.75, 0.75, 0.75]], "relaxed_in": "r²SCAN", "starting_structure": "a calculated one from the Alexandria database"}, "ground_state": {"method": "r²SCAN", "program": "our DFT code", "energy_above_hull_meV_per_atom": 110, "magnetic_order_without_4f_moments": "none"}, "notes_on_the_results": {"notes": ["Relaxing moves the nearest atoms: 4 Mg by 0.66 to 0.93 Å inwards; 4 Pb by 0.37 Å inwards on average; 6 Pr by 0.17 Å outwards. The distances that shorten by 0.4 Å or more, to under 3.6 Å, are 12 Mg–Pb from 3.95 to 3.33 Å.", "One Pb lies 8.6 Å away, about as far as the supercell reaches, yet its bond to one Mg, which is 6.6 Å from the defect, goes from 3.95 to 3.75 Å. So the distortion may be that of the defect and its copies together, and a lone one's may differ. A learned potential (PET-OMat) gave DFT its first guess, and found no other low minimum by pushing the atoms around this vacancy. From the undistorted crystal, DFT reached the same energy."]}, "run_times": {"this_property": ["The learned potential PET-OMat, relaxations of a supercell with a vacancy (47 atoms, 1 defect position): 28 s on 16 vCPUs (AMD EPYC).", "Our DFT code, r²SCAN relaxation in a fixed cell, 3 runs (18 k-points): from 62 s (48 atoms, 4 steps) to 2.6 min (47 atoms, 8 steps) on 16 vCPUs (Intel Xeon), summing to 6.0 min.", "Our DFT code, r²SCAN single point, 3 runs: from 33 s (47 atoms, 18 k-points) to 2.8 min (47 atoms, 135 k-points) on 16 vCPUs (Intel Xeon), summing to 4.0 min.", "Our DFT code, r²SCAN single point (4 atoms, 216 k-points): 35 s on 4 vCPUs (Intel Xeon).", "Together these used 2.8 vCPU-hours.", "Its runs, timed or not, include those on the perfect crystal, but not any shared ones behind its element's energy."]}}